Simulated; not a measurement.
{"film": "amorphous In–Ga oxide (In:Ga = 1:1)", "defect": "one N in place of an O", "series": "N atoms in place of O in amorphous In–Ga oxide (In:Ga = 1:1), from site to site", "method": "Plane-wave PAW DFT in our DFT code, at the one k-point (¼, ¼, ¼) and at the film's own fixed lattice. r²SCAN found the structures, with the middle of a smooth cutoff at 330 eV in the searches and then at 540 eV. HSE06, DD-PBE0 and HISS are single points at those structures, at 510 eV. DD-PBE0 has 1/ε∞ = 0.275 of exact exchange, by the film's calculated ε∞, and HISS is a double range-separated hybrid. An even number of electrons was relaxed without spin, and then tested for a lower magnetic state in r²SCAN, but not in the hybrids. \"HSE06, relaxed\" is no single point, but has each structure converged again in HSE06. At each charge DFT relaxed starting structures about the site. Where a first round of those gave a form of the wanted sort, with an even number of electrons, a learned potential proposed more. The lowest form of that sort was taken, which needn't be the lowest in the cell. Where hops were searched, it then settled, step by step, into any lower minimum that it reaches with its charge kept, either over less than 0.2 eV or, if that minimum is no hop away, by a way no higher than its lowest hop. The film wasn't annealed about it. At −1 it's the ion N³⁻ at the chosen O's site, or within 2.5 Å of it. At 0 that N has one hole, and at +1 it's bonded to a neighbouring O, wherever the two then lie. A lone N with two holes, or one that is bonded to several O, wasn't searched. A single hole counts as trapped if two atoms have at least 0.45 of its spin in r²SCAN, by Hirshfeld's moments. r²SCAN tends to spread a hole, and to distort the film too little about it. It may find none where a hybrid would, and the hybrids' single points may bind one too weakly. That, or a missed form, would make the correlation energy U too low. A formation energy has the Fermi level at the same method's conduction edge, counts N from ½N₂ and O from ½O₂ at rest, and has Kumagai and Oba's correction for a charge's images. A level (q/q′) is the Fermi level at which those charges' lowest forms tie. Unless they say otherwise, levels are counted from the same method's conduction edge in the perfect cell, with its atoms at rest, so a positive one is in the band. The valence edge is that cell's highest filled level, and a level under it means that the holes would rather be in the band. Two charges' forms may lie at different places, and what is calculated from both then includes the energy of that move. The edges are from a 2×2×2 mesh through Γ. Electrons that spread over more than a quarter of the atoms are the band's, and give no value. Atoms' charges and spins, lengths and harmonic wavenumbers are r²SCAN's, the last with all but the defect's own atoms held. A free energy adds the ideal gases, those atoms' modes and an O₂'s spin states, less the chosen O's three modes for each O of the film that those atoms include or replace, and no other change in the film's vibrations or edges. To see whether the glass itself had relaxed, each of r²SCAN's forms was undone and relaxed, which can miss a gain. A form one hop away wasn't, and may include one. It's the end of a hop that was recorded, and others may end lower. In, Ga and Zn count as bonded to O, F or N within 2.65, 2.35 and 2.5 Å, and to Cl within 0.35 more. Two anions are bonded within 2.1 Å, or 2.3 with Cl. A metal's count of O leaves out an added O₂. Its bond to O is broken or made if it passes that length by 0.15 Å on both sides. Coordinates are in Å from the middle of the defect's anions, or from the O that has most of a lone hole, as are a form's distances to the chosen site and to other forms. The film's change leaves out any atom that is added or taken out, with its bonds.", "film's_making": "The film is modelled by 8 cubic, periodic and stoichiometric cells of 180 atoms, with no surface and no hydrogen of their own. A learned potential cooled each from a melt, at 10 K/ps from 1,900 to 700 K, at no pressure. r²SCAN relaxed the cells to zero pressure, though a cube keeps a shear stress of about 1 GPa, and aged them: it put a vacancy (neutral, and +2) or a proton at each O, or a hydride beside each metal atom, relaxed, undid that and relaxed again, and kept any form that was over 0.04 eV lower with no O–O or metal–metal bond. A wider search can still find lower ones. A sputtered or ALD film isn't made so, and its structure may differ.", "known_errors": "At 30 sites of ten such defects in three compositions, r²SCAN's search was repeated with up to twice the starts and other random shakes. Of their 55 forms, 51 kept their energy within 0.05 eV. The other four differed by 0.3 to 0.5 eV (20 to 35% of r²SCAN's mean gap), two each way, so a search can miss a lower form. In cells four times as large, relaxed again in r²SCAN at the lower cutoff and with no new search, 55 formation energies moved by 0.13 eV, and 39 levels by 0.12 (root mean squares; both about 9% of that gap). Those of charged added O, of two holes and of two trapped electrons moved by up to 0.5. At the same structures, 16 r²SCAN levels differed in VASP by 0.04 eV, and 47 formation energies by 0.08 (root mean squares; 3 and 6% of that gap). From each method's conduction edge, 27 two-electron levels of added O, and of N, F or Cl in an O's place, lay on average 0.60 eV higher in r²SCAN than in the RPA with G₀W₀'s edge, and 0.42 higher in HSE06 (20 and 14% of G₀W₀'s gap). DD-PBE0's and HISS's differed from the RPA's by 2 and 4% of it (root mean squares).", "lab_check": "No energy or level of this defect in an amorphous film was compared with a measurement, so those and their trends with composition are unchecked. In crystals, the enthalpies of making Zn₃N₂, GaN and InN from their metals' oxides and N₂, with O₂ given off, were compared with measured ones, at 298 K and with r²SCAN's harmonic modes. HSE06's were 8% too low (0.39 eV for each N; a root mean square), which misses our bar of 0.2 eV, DD-PBE0's 8%, r²SCAN's 6% and HISS's 3%. HSE06's changes between metals were off by 22% of the measured changes, within our bar of 50%. In crystalline ZnO, the (0/−1) level's depth under the conduction edge was compared with a measured optical threshold. HSE06's was 45% too shallow (0.95 eV), which misses our bar of 0.3 eV, r²SCAN's 72%, DD-PBE0's 30% and HISS's 27%, though a threshold can overstate a level's depth. There HSE06 puts most of the neutral form's hole on N, as is observed. The level's change between oxides is unchecked. HSE06's gap of amorphous InGaZnO₄ is 21% under measured ones, and DD-PBE0's and HISS's are 8 to 9% over.", "cell": {"atoms": "In36 Ga36 O108", "side_Å": 13.21, "film's_density_g/cm³": 6.02}, "site": "cell 5, site 122 (In2Ga2), an O that was chosen at random, apart from its cell's others", "that_O_in_the_perfect_film": {"its_metals_(and_how_many_O_each_has)": "Ga at 1.98 Å (5 O), Ga at 2.04 Å (5 O), In at 2.16 Å (5 O), In at 2.54 Å (5 O)", "Bader_charge_e": -1.31, "electron's_potential_energy_over_the_mean_at_O_eV": -0.16, "atoms_within_3.5_Å_of_it_xyz": "O 0.00 0.00 0.00; Ga 0.22 -1.17 -1.58; Ga -1.18 1.40 -0.90; In 1.94 0.47 0.80; In -1.78 0.11 1.81; O -1.07 -0.03 -2.31; O 0.76 -2.75 -0.50; O -0.48 2.89 0.08; O -2.58 1.34 0.38; O 1.85 -0.63 -2.32; O 2.39 1.79 -0.79; O -0.56 1.54 2.64; O -1.45 -1.84 2.23; O 1.83 -0.24 2.87; O 3.19 -1.26 0.39; In -0.83 -3.24 0.86"}, "cell's_gap_eV": {"r²SCAN": 1.53, "HSE06": 2.55, "DD-PBE0": 3.49, "HISS": 3.51, "HSE06, relaxed": 2.64}, "calculated_static_permittivity_in_the_correction": 12.9, "charges": [{"charge": "+1", "starting_structures": "33, of which 1 shared their charge with a band, or had no bond to hold it", "it_is": "N bonded to an O", "bonds": ["O–N at 1.527 Å"], "its_anions": [{"atom": "O", "its_metals_(and_how_many_O_each_has)": "Ga at 1.84 Å (4 O)", "Bader_charge_e": -0.87}, {"atom": "N", "its_metals_(and_how_many_O_each_has)": "Ga at 2.00 Å (4 O), In at 2.17 Å (4 O), In at 2.33 Å (4 O)", "Bader_charge_e": -0.93}], "from_the_chosen_site_Å": 0.74, "film's_change": {"furthest_move": "O by 1.87 Å", "move_over_0.5_Å": "2 O, 1 Ga and 2 In", "bonds_broken": "3 In–O and 1 Ga–O", "bonds_made": "2 In–O"}, "atoms_within_3.5_Å_xyz": "O -0.02 0.68 -0.36; N 0.02 -0.68 0.36; Ga -1.73 0.57 -1.02; Ga 0.10 -1.87 -1.25; In 2.00 -0.23 1.13; In -1.67 -0.43 1.95; O -1.36 -0.92 -2.05; O -2.67 0.83 0.59; O 2.65 1.09 -0.43; O 1.62 -1.20 -2.11; Ga 2.12 0.57 -2.08; O -0.58 1.09 2.87; O 0.63 3.07 -1.41", "its_own_atoms'_wavenumbers_cm⁻¹": [771, 606, 568, 512, 287, 236], "highest_filled_Kohn–Sham_level,_where_it's_over_the_valence_edge_and_lies_at_the_defect,_from_the_conduction_edge_eV": {"r²SCAN": -1.07, "HSE06": -2.03, "DD-PBE0": -2.95, "HISS": -2.93, "HSE06, relaxed": -1.98}, "formation_energy_eV": {"r²SCAN": 5.11, "HSE06": 5.21, "DD-PBE0": 5.65, "HISS": 5.94, "HSE06, relaxed": 5.23}, "of_which_the_images'_correction_in_r²SCAN_eV": 0.11, "to_add_for_a_free_energy_eV": {"against": "1 bar of N₂ and 0.2 bar of O₂", "100 °C": -0.05}}, {"charge": "0", "starting_structures": "7, of which 2 shared their charge with a band, or had no bond to hold it", "its_anions": [{"atom": "N", "its_metals_(and_how_many_O_each_has)": "Ga at 1.99 Å (4 O), Ga at 2.03 Å (4 O), In at 2.15 Å (4 O)", "Bader_charge_e": -1.16, "spin": 0.76}], "atoms_with_at_least_0.1_of_the_hole's_spin": [{"atom": "N", "its_metals_(and_how_many_O_each_has)": "Ga at 1.99 Å (4 O), Ga at 2.03 Å (4 O), In at 2.15 Å (4 O)", "Bader_charge_e": -1.16, "spin": 0.76, "is_the_defect's_own_atom": true}], "from_the_chosen_site_Å": 0.14, "film's_change": {"furthest_move": "In by 0.25 Å"}, "atoms_within_3.5_Å_xyz": "N 0.00 0.00 0.00; Ga 0.13 -1.24 -1.55; Ga -1.30 1.36 -0.76; In 1.89 0.41 0.93; O -1.18 -0.10 -2.27; In -2.10 0.15 1.99; O -0.60 2.88 0.20; O 1.76 -0.68 -2.27; O 0.68 -2.85 -0.41; O 2.31 1.73 -0.70; O -2.74 1.36 0.48; O -0.74 1.49 2.76; O -1.62 -1.81 2.25; O 3.12 -1.32 0.49; Ga 2.30 1.09 -2.37", "formation_energy_eV": {"r²SCAN": 4.73, "HSE06": 4.76, "DD-PBE0": 4.76, "HISS": 4.81, "HSE06, relaxed": 4.75}}, {"charge": "−1", "starting_structures": "23", "it_is": "a nitride ion", "its_anions": [{"atom": "N", "its_metals_(and_how_many_O_each_has)": "Ga at 1.95 Å (4 O), Ga at 1.99 Å (4 O), In at 2.14 Å (4 O), In at 2.28 Å (4 O)", "Bader_charge_e": -1.57}], "from_the_chosen_site_Å": 0.08, "film's_change": {"furthest_move": "In by 0.22 Å"}, "atoms_within_3.5_Å_xyz": "N 0.00 0.00 0.00; Ga 0.25 -1.12 -1.58; Ga -1.07 1.43 -0.87; In 1.94 0.48 0.76; In -1.52 0.08 1.69; O -0.97 0.01 -2.45; O -2.52 1.42 0.42; O 0.85 -2.82 -0.53; O -0.41 2.98 0.09; O 1.92 -0.64 -2.35; O -0.51 1.59 2.68; O 2.53 1.81 -0.83; O -1.40 -1.89 2.22; In -0.75 -3.22 0.82; O 1.90 -0.22 2.88", "its_own_atoms'_wavenumbers_cm⁻¹": [612, 585, 435], "highest_filled_Kohn–Sham_level,_where_it's_over_the_valence_edge_and_lies_at_the_defect,_from_the_conduction_edge_eV": {"r²SCAN": -1.12, "HSE06": -1.99, "DD-PBE0": -2.89, "HISS": -2.79, "HSE06, relaxed": -2.03}, "formation_energy_eV": {"r²SCAN": 3.85, "HSE06": 3.6, "DD-PBE0": 3.22, "HISS": 3.38, "HSE06, relaxed": 3.57}, "of_which_the_images'_correction_in_r²SCAN_eV": 0.12, "to_add_for_a_free_energy_eV": {"against": "1 bar of N₂ and 0.2 bar of O₂", "100 °C": -0.04}}], "between_the_charges'_forms_in_r²SCAN_Å": {"+1 and 0": 0.7, "+1 and −1": 0.8, "0 and −1": 0.2}, "levels_from_the_conduction_edge_eV": {"(+1/−1)": {"r²SCAN": -0.63, "HSE06": -0.8, "DD-PBE0": -1.22, "HISS": -1.28, "HSE06, relaxed": -0.83}, "(+1/0)": {"r²SCAN": -0.37, "HSE06": -0.45, "DD-PBE0": -0.9, "HISS": -1.14, "HSE06, relaxed": -0.48}, "(0/−1)": {"r²SCAN": -0.89, "HSE06": -1.15, "DD-PBE0": -1.53, "HISS": -1.43, "HSE06, relaxed": -1.18}}, "those_levels_over_the_valence_edge_eV": {"(+1/−1)": {"r²SCAN": 0.9, "HSE06": 1.75, "DD-PBE0": 2.27, "HISS": 2.22, "HSE06, relaxed": 1.81}, "(+1/0)": {"r²SCAN": 1.16, "HSE06": 2.1, "DD-PBE0": 2.59, "HISS": 2.37, "HSE06, relaxed": 2.16}, "(0/−1)": {"r²SCAN": 0.65, "HSE06": 1.4, "DD-PBE0": 1.95, "HISS": 2.08, "HSE06, relaxed": 1.46}}, "correlation_energy_U,_the_second_electron's_level_less_the_first's_eV": {"r²SCAN": -0.51, "HSE06": -0.7, "DD-PBE0": -0.64, "HISS": -0.29, "HSE06, relaxed": -0.7}, "stablest_of_these_charges_at_the_conduction_edge,_before_any_hop": {"r²SCAN": "−1", "HSE06": "−1", "DD-PBE0": "−1", "HISS": "−1", "HSE06, relaxed": "−1"}, "those_methods_agree_on_it": true, "formation_energy_of_this_site's_bare_vacancy,_before_any_settling_elsewhere,_by_charge_eV": {"+2": {"r²SCAN": 4.12, "HSE06": 4.31, "DD-PBE0": 5.15, "HISS": 5.41, "HSE06, relaxed": 4.38}, "0": {"r²SCAN": 4.23, "HSE06": 4.12, "DD-PBE0": 4.23, "HISS": 4.83, "HSE06, relaxed": 4.08}}, "energy_of_filling_it_from_½N₂,_with_electrons_at_the_conduction_edge_eV": {"from charge 0 to −1": {"r²SCAN": -0.38, "HSE06": -0.52, "DD-PBE0": -1.01, "HISS": -1.45, "HSE06, relaxed": -0.51}, "from charge +2 to −1": {"r²SCAN": -0.27, "HSE06": -0.7, "DD-PBE0": -1.93, "HISS": -2.03, "HSE06, relaxed": -0.81}}, "note_on_the_runs": "A run of rough relaxations has up to four, with the time of all and the steps of the longest.", "run_times": ["rough r²SCAN relaxations of a search, in our DFT code, 32 runs (180 atoms): 79 to 1,565 s each on 4 vCPUs (AMD EPYC, Intel Xeon).", "relaxations with a learned potential, and not DFT, 2 runs (180 atoms): 7 to 9 s each on one shared H100.", "r²SCAN relaxation and single point, in our DFT code, 4 runs (180 atoms): 270 to 667 s each on 8 vCPUs (AMD EPYC, Intel Xeon).", "single points in HSE06, DD-PBE0, HISS, with the search for lower states, in our DFT code, 3 runs (180 atoms): 42 to 133 s each on one H100.", "HSE06 relaxation and single point, in our DFT code, 3 runs (180 atoms): 32 to 69 s each on one H100.", "r²SCAN force constants by finite differences, in our DFT code, 3 runs (180 atoms): 284 to 1,220 s each on 8 vCPUs (AMD EPYC, Intel Xeon).", "the molecule N₂ in each method, with its modes, in our DFT code (2 atoms): 189 s on 8 vCPUs (AMD EPYC).", "the molecule O₂ in each method, in our DFT code (2 atoms): 256 s on 8 vCPUs (AMD EPYC).", "rough r²SCAN relaxations of a search, in our DFT code (180 atoms): 52 s on 8 vCPUs (AMD EPYC).", "single points in HSE06, DD-PBE0, HISS, with the search for lower states, in our DFT code (180 atoms): 41 s on one H200.", "HSE06 relaxation and single point, in our DFT code (180 atoms): 33 s on one H200.", "single points in r²SCAN, HSE06, DD-PBE0, HISS, with the search for lower states, in our DFT code (180 atoms): 144 s on one H200.", "single points in HSE06, with the search for lower states, in our DFT code (180 atoms): 40 s on one H200."]}